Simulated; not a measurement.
{"subject": "Diffusion of one Cr adatom on Ir(110)", "series": ["Adatoms on Ir(110), in which the adatom changes", "Cr adatoms on metals' fcc (110) faces, in which the substrate's metal changes"], "substrate": "The cell has Ir₈₄ and one adatom, in 10.83 × 11.49 Å at 90°, and is 23.6 Å high. It was cut from the fcc crystal (a = 3.830 Å in PBEsol), with close-packed rows along x, and its lowest 36 atoms are held. The clean slab was relaxed in each semilocal method, also from one random shake, which found nothing lower by over 0.02 eV. No other reconstruction was tried, whatever the real face does.", "method": {"PBEsol": "Plane-wave PAW in the DFT code, with a cutoff of 420 eV (the middle of a smooth one), 3 × 3 k-points centred on Γ, Gaussian smearing of 0.15 eV extrapolated to zero, and a dipole correction. Spin is collinear, with a free moment. Each site and saddle is converged to 0.03 eV/Å on DFT's own forces, and each saddle's DFT curvature along its path is negative or nearly zero, unless a doubt says otherwise. Forces had an SCF tolerance of 1e-6 eV an atom, which is looser than the default. Each energy had the default, and the program's search for lower electronic states. In a magnetic slab that search keeps the order of the slab's moments.", "r²SCAN+rVV10": "Converged in the same way at its own lattice constant (+0.1%), with a cutoff of 570 eV. Its points began at PBEsol's, and it had no search of its own for other sites or paths.", "RPBE": "Converged in the same way at its own lattice constant (+1.5%), with a cutoff of 420 eV. Its points began at PBEsol's, and it had no search of its own for other sites or paths.", "search": "The learned potential PET-OMat-S v1.0.0, corrected to this case's 35 PBEsol points, proposed the structures. From 9 unlike places it found 1 site and traced 2 paths between sites, and 3 exchanges with one surface atom, of which DFT followed the lowest if it came within about 0.6 eV of the hops. Every energy here is DFT's, but which sites a saddle joins, and the stability of each point in other directions, rest on that corrected potential.", "left_out": "The energies have no zero-point or thermal part, and no spin–orbit coupling. The cell is neutral, and the surface has no defects but those named."}, "known_errors": ["Against 87 measured barriers on flat faces, mostly of metals, r²SCAN+rVV10's median error is 26% (0.08 eV), more often too high than too low, which misses our mark of 20%. Between cases that share an adatom or a substrate and differ by over 0.1 eV, it has the right order in 169 of 186 pairs, with a mean error of 47% of the mean difference. The measurements have errors too, and those of different laboratories sometimes differ severalfold. On the 67 that all three have, the median errors are 25% in r²SCAN+rVV10, 26% in PBEsol and 19% in RPBE.", "Against 26 measured adsorption energies of metal atoms, nearly all on metals, r²SCAN+rVV10's median error is 26% (0.53 eV; always guessing the measured median gives 15%), and it binds too strongly in 21. That misses our mark of 10%.", "A harder search from other starts, begun on another potential, was made for 24 random cases of this sort. It changed none of 31 barriers by over 0.03 eV, and 2 more had a value in only one of the searches. Rearranged structures are only met by chance, and it met one over 0.1 eV below the usual search's lowest in 1 of those cases. In one its lowest site was 1.6 eV (20%) higher.", "In 15 random cases on flat metals, two more layers with a finer k-mesh and more vacuum changed barriers by a mean of 0.01 eV (2% of their mean size) and at most 0.03 eV, and adsorption energies by a mean of 0.04 eV (1% or less of their mean size) and at most 0.14 eV. In 1 case the larger cell gave no barrier. In one more the two cells' lowest sites were unlike structures, 2.8 eV apart.", "In 11 random cases on flat metals, a wider cell changed barriers by a mean of 0.01 eV (3% of their mean size) and at most 0.07 eV, and adsorption energies by a mean of 0.04 eV (1% of their mean size) and at most 0.11 eV. In one more the two cells' lowest sites were unlike structures, 1.1 eV apart."], "meanings": "An adsorption energy is from the clean slab and the free atom, and is negative where the atom binds. A barrier for hopping is the highest saddle on the lowest route that was found from the adatom's lowest site to a copy of it, less that site's energy. A structure counts as rearranged, and not as a site, if an atom of the slab has left its place, or if the adatom lies over 2 Å below where it would touch the slab from above (by covalent radii). In an exchange the adatom takes a surface atom's place, and that atom becomes the adatom. Its barrier also counts from the lowest site.", "doubts": ["Some of these results are doubtful; see the notes after them."], "energies_eV": {"barrier for hopping, in the easiest direction": {"PBEsol": 0.422, "r²SCAN+rVV10": 0.39, "RPBE": 0.37}, "barrier for hopping, in any other direction": {"PBEsol": 1.258, "r²SCAN+rVV10": 1.191, "RPBE": 1.047}, "barrier for exchange with a surface atom": {"PBEsol": 0.985, "r²SCAN+rVV10": 1.055, "RPBE": 0.92}, "adsorption energy": {"PBEsol": -4.685, "r²SCAN+rVV10": -4.273, "RPBE": -3.702}}, "agreement_between_methods": ["The barrier for hopping spans 0.052 eV among these 3 methods, or 13% of their mean size.", "The adsorption energy spans 0.983 eV among these 3 methods, or 23% of their mean size.", "Of the easiest hop and exchange, the easiest hop is lower in PBEsol, r²SCAN+rVV10 and RPBE.", "They agree on the sign of each energy that more than one of them gives."], "rates_per_second": {"about": "At 25, 100, 250 and 400 °C, for crossing one copy of that saddle from the site that its barrier counts from, by transition-state theory with no tunnelling or recrossing. Every method takes PBEsol's prefactors, which treat the adatom alone, on a held slab, as a quantum harmonic oscillator. The prefactors haven't been checked against measurements, and an error of 0.1 eV in a barrier changes a rate 49-fold at 25 °C and 5.6-fold at 400 °C.", "hopping, in the easiest direction": {"prefactor": "1.3e12, 1.3e12, 1.3e12, 1.3e12 (from vibrations of 1.5, 4.3 and 7.0 THz at the site, and 5.3 and 6.7 THz across the saddle)", "PBEsol": "9.5e4, 2.6e6, 1.1e8, 8.9e8", "r²SCAN+rVV10": "3.3e5, 7.0e6, 2.3e8, 1.5e9", "RPBE": "7.2e5, 1.3e7, 3.5e8, 2.2e9", "fastest_over_slowest": "7.6, 5, 3.2, 2.5"}, "hopping, in any other direction": {"prefactor": "1.5e12, 1.5e12, 1.5e12, 1.5e12 (from vibrations of 1.5, 4.3 and 7.0 THz at the site, and 4.9 and 6.3 THz across the saddle)", "PBEsol": "8.2e-10, 1.5e-5, 1.1e0, 5.7e2", "r²SCAN+rVV10": "1.1e-8, 1.2e-4, 5.0e0, 1.8e3", "RPBE": "3.0e-6, 1.1e-2, 1.2e2, 2.2e4", "fastest_over_slowest": "3.7e3, 7.1e2, 1.1e2, 38"}, "exchange with a surface atom": {"prefactor": "1.3e12, 1.3e12, 1.3e12, 1.3e12 (assumed to be that for hopping in the easiest direction, so these rates may be tenfold off or more)", "PBEsol": "2.9e-5, 6.4e-2, 4.2e2, 5.4e4", "r²SCAN+rVV10": "1.9e-6, 7.3e-3, 8.8e1, 1.6e4", "RPBE": "3.6e-4, 4.8e-1, 1.8e3, 1.7e5", "fastest_over_slowest": "1.9e2, 67, 20, 10"}}, "routes_in_PBEsol": {"barrier for hopping, in the easiest direction": "The route runs along the close-packed rows. On the corrected potential the route has 1 move, of 2.7 Å, and advances by (2.7, 0.0) Å.", "barrier for hopping, in any other direction": "The route runs across the close-packed rows. On the corrected potential the route has 1 move, of 3.8 Å, and advances by (0.0, -3.8) Å.", "barrier for exchange with a surface atom": "On the corrected potential the Ir atom that is pushed out ends 4.5 Å from where the adatom was, across the close-packed rows."}, "sites_and_saddles_in_PBEsol": {"lowest site": {"place": "a hollow of the trough", "nearest_neighbours_A": "1 Ir at 2.43, 1 Ir at 2.59, 1 Ir at 2.60, 2 Ir at 2.62", "height_over_the_clean_slab's_outermost_atom_A": 1.22, "most_displaced_atom_of_the_slab": "Ir, by 0.05 Å", "adatom's_Bader_charge_e": 0.81, "adatom's_Hirshfeld_moment_muB": 2.88, "cell's_moment_muB": 2.3, "change_in_the_work_function_eV": -0.28, "atoms_around_the_adatom_A": "Cr 0.00 0.00 0.00; Ir 0.03 0.00 -2.43; Ir -1.33 -1.88 -1.19; Ir -1.33 1.89 -1.19; Ir 1.38 -1.88 -1.19; Ir 1.38 1.89 -1.19; Ir -2.70 0.00 -2.40; Ir 2.75 0.00 -2.40"}, "saddle of the hop in the easiest direction": {"energy_over_the_lowest_site_eV": 0.422, "place": "a long bridge, in the trough", "nearest_neighbours_A": "1 Ir at 2.34, 1 Ir at 2.35, 2 Ir at 2.73", "height_over_the_clean_slab's_outermost_atom_A": 1.22, "most_displaced_atom_of_the_slab": "Ir, by 0.09 Å", "adatom's_Bader_charge_e": 0.83, "adatom's_Hirshfeld_moment_muB": 2.91, "cell's_moment_muB": 2.09, "change_in_the_work_function_eV": -0.33, "adatom's_rough_share_of_the_motion_along_the_path": 0.98, "atoms_around_the_adatom_A": "Cr 0.00 0.00 0.00; Ir 0.00 2.01 -1.21; Ir 0.00 -2.01 -1.21; Ir -1.36 0.00 -2.36; Ir 1.36 0.00 -2.36; Ir -2.72 1.93 -1.20; Ir -2.72 -1.93 -1.20; Ir 2.72 -1.93 -1.20; Ir 2.72 1.93 -1.20"}, "saddle of the hop in another direction": {"energy_over_the_lowest_site_eV": 1.258, "place": "a short bridge, on a row", "nearest_neighbours_A": "2 Ir at 2.28", "height_over_the_clean_slab's_outermost_atom_A": 1.8, "most_displaced_atom_of_the_slab": "Ir, by 0.12 Å", "adatom's_Bader_charge_e": 0.68, "adatom's_Hirshfeld_moment_muB": 3.04, "cell's_moment_muB": 2.21, "change_in_the_work_function_eV": -0.62, "adatom's_rough_share_of_the_motion_along_the_path": 0.99, "atoms_around_the_adatom_A": "Cr 0.00 0.00 0.00; Ir 1.46 -0.01 -1.75; Ir -1.46 -0.01 -1.75; Ir 0.00 1.88 -2.98; Ir 0.00 -1.92 -2.98; Ir 1.35 3.82 -1.80; Ir -1.35 3.82 -1.80; Ir 1.35 -3.85 -1.80; Ir 4.07 -0.01 -1.80; Ir -1.35 -3.85 -1.80; Ir -4.08 -0.01 -1.80; Ir 2.71 1.91 -2.98; Ir -2.72 1.91 -2.98; Ir 2.71 -1.94 -2.98; Ir -2.72 -1.94 -2.98"}, "saddle of the exchange": {"energy_over_the_lowest_site_eV": 0.985, "nearest_neighbours_A": "1 Ir at 2.27, 1 Ir at 2.39, 1 Ir at 2.54, 1 Ir at 2.60", "height_over_the_clean_slab's_outermost_atom_A": 0.73, "most_displaced_atom_of_the_slab": "Ir, by 1.12 Å, with its neighbours 1 Cr at 2.27, 1 Ir at 2.51, 1 Ir at 2.59, 1 Ir at 2.69 Å", "adatom's_Bader_charge_e": 0.87, "adatom's_Hirshfeld_moment_muB": 2.2, "cell's_moment_muB": 1.82, "change_in_the_work_function_eV": -0.04, "adatom's_rough_share_of_the_motion_along_the_path": 0.35, "atoms_around_the_adatom_A": "Cr 0.00 0.00 0.00; Ir -0.39 -2.23 -0.09; Ir 1.17 0.59 -1.99; Ir -1.57 0.56 -1.92; Ir -0.22 2.48 -0.72; Ir 2.43 -1.30 -0.70; Ir -2.86 -1.38 -0.70; Ir -0.22 -1.32 -3.33; Ir 2.49 2.50 -0.71; Ir -2.93 2.50 -0.71; Ir 1.14 -3.23 -1.94; Ir -1.62 -3.27 -2.02; Ir -0.22 2.52 -3.34"}, "end of the exchange": {"nearest_neighbours_A": "1 Ir at 2.40, 1 Ir at 2.50, 2 Ir at 2.58, 1 Ir at 2.62, 1 Ir at 2.65, 1 Ir at 2.67, 1 Ir at 2.81", "height_over_the_clean_slab's_outermost_atom_A": -0.01, "most_displaced_atom_of_the_slab": "Ir, by 2.45 Å, with its neighbours 1 Cr at 2.40, 1 Ir at 2.50, 1 Ir at 2.57, 1 Ir at 2.64, 1 Ir at 2.80 Å", "place": "in the place of the atom that it pushed out", "adatom's_Bader_charge_e": 0.95, "adatom's_Hirshfeld_moment_muB": 1.39, "cell's_moment_muB": 1.14, "change_in_the_work_function_eV": -0.1, "atoms_around_the_adatom_A": "Cr 0.00 0.00 0.00; Ir -1.26 -1.62 1.24; Ir 1.32 -1.77 -1.18; Ir -1.38 -1.77 -1.26; Ir -0.04 0.13 -2.58; Ir 1.29 1.99 -1.12; Ir -1.38 1.97 -1.12; Ir 2.67 0.11 0.00; Ir -2.81 0.06 0.05; Ir -0.05 -3.65 0.06; Ir 2.67 0.12 -2.60; Ir -2.76 0.12 -2.61; Ir -0.05 3.93 0.00"}}, "clean_surface": {"work_function_eV": {"PBEsol": 5.07, "r²SCAN+rVV10": 5.05, "RPBE": 4.83}, "top_layer's_d_band_centre_from_the_Fermi_level_eV": {"PBEsol": {"Ir": -2.09}}, "largest_Hirshfeld_moment_of_an_atom_muB": {"PBEsol": 0.0, "r²SCAN+rVV10": 0.41, "RPBE": 0.0}}, "free_atom": {"moment_muB": {"PBEsol": 6.0, "r²SCAN+rVV10": 6.0, "RPBE": 6.0}}, "notes_on_the_results": {"doubts": ["For the clean slab, the program warned in r²SCAN+rVV10 that it couldn't confirm the electronic state as the lowest.", "The clean slab is magnetic in r²SCAN+rVV10 (up to 0.41 μB on an atom), but not in PBEsol and RPBE. That magnetism may be an error of the functional, which its values then carry."]}, "run_times": ["r²SCAN+rVV10 relaxation of a bulk metal in the DFT code (1 atoms): 12 s on 8 vCPUs (AMD EPYC).", "r²SCAN+rVV10 relaxation of a clean slab (84 atoms): 2,723 s on 16 vCPUs (AMD EPYC).", "PBEsol relaxation of a bulk metal in the DFT code (1 atoms): 8 s on 8 vCPUs (AMD EPYC).", "PBEsol relaxation of a clean slab, 2 runs (84 atoms): 101 to 340 s each on 16 vCPUs (AMD EPYC).", "search for sites and paths on the learned potential PET-OMat-S v1.0.0 (85 atoms): 120 s on 8 vCPUs (AMD EPYC).", "PBEsol single points that steer the search in the DFT code, 6 runs (85 atoms): 12 to 26 s each on one H100.", "search for sites and paths on the learned potential PET-OMat-S v1.0.0, corrected to the DFT points so far, 3 runs (85 atoms): 212 to 267 s each on 8 vCPUs (AMD EPYC, Intel Xeon).", "PBEsol points that settle a minimum, and its search for lower states, in the DFT code, 2 runs (85 atoms): 43 to 45 s each on one H100.", "PBEsol points that settle a saddle, and its search for lower states, in the DFT code, 3 runs (85 atoms): 50 to 92 s each on one H100.", "PBEsol single point of a clean slab, with the search for lower states, in the DFT code (84 atoms): 331 s on 16 vCPUs (AMD EPYC).", "PBEsol states of a free atom in the DFT code (1 atoms): 10 s on 8 vCPUs (AMD EPYC).", "PBEsol single points for the adatom's vibrations in the DFT code, 3 runs (85 atoms): 31 to 36 s each on one H100.", "r²SCAN+rVV10 single point of a clean slab, with the search for lower states, in the DFT code (84 atoms): 2,561 s on 16 vCPUs (AMD EPYC).", "r²SCAN+rVV10 states of a free atom in the DFT code (1 atoms): 37 s on 8 vCPUs (AMD EPYC).", "r²SCAN+rVV10 points that settle a minimum, and its search for lower states, in the DFT code (85 atoms): 118 s on one H100.", "r²SCAN+rVV10 points that settle a saddle, and its search for lower states, in the DFT code, 3 runs (85 atoms): 110 to 203 s each on one H100.", "RPBE relaxation of a bulk metal in the DFT code (1 atoms): 9 s on 8 vCPUs (AMD EPYC).", "RPBE relaxation of a clean slab, 2 runs (84 atoms): 121 to 388 s each on 16 vCPUs (AMD EPYC).", "RPBE single point of a clean slab, with the search for lower states, in the DFT code (84 atoms): 353 s on 16 vCPUs (AMD EPYC).", "RPBE states of a free atom in the DFT code (1 atoms): 10 s on 8 vCPUs (AMD EPYC).", "RPBE points that settle a minimum, and its search for lower states, in the DFT code (85 atoms): 63 s on one H100.", "RPBE points that settle a saddle, and its search for lower states, in the DFT code, 3 runs (85 atoms): 64 to 84 s each on one H100."]}